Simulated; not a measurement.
{"formula": "MoFeNi6", "space_group": "P4/mmm", "property": "optical response and colour of a metal", "method": {"name": "r²SCAN", "program": "dft", "known_error": "In our tests on 21 metals, its reflectance near 633 nm missed the measured one by 4 percentage points in the median, but by 19 to 28 in copper, TiN and AuAl₂, and in an earlier test by 38 in VN."}, "notes": ["The spectrum is that of independent particles, without local fields or spin–orbit coupling. The free electrons' damping isn't calculated, but taken as 0.1 eV. The transitions between bands are smeared by 0.1 eV, and their lifetimes, which would smooth peaks and dips, are left out.", "A reflectance is a flat surface's at normal incidence, and the colour is that of its mirror reflection in daylight. They and ε are means over polarisations. The film is free-standing and has that mean ε, and the sunlight is AM1.5G. The sphere is far smaller than the wavelength, and a value for a range is a mean over photon energy. The dip is the lowest clear local minimum from 390 to 750 nm, and its place is only rough.", "These are the figures of the magnetic order that is given, and can change much with that order. The plasma energy and colour can be far off if the moments are false.", "The lowest plasmon is taken as the first energy at which ε₁ rises through zero with an ε₂ under 2, or under 5 if that zero is sharp.", "The remaining notes are on the crystal's structure and ground state.", "r²SCAN puts the magnetic metals Cr, Fe and Co too low in energy beside many of their compounds, so one that has been made can seem unstable, most of all where that element is among its competing phases.", "r²SCAN can give a metal moments that are too large, or that the real one lacks, and can choose the wrong order."], "structure": {"cell": {"a": 3.555, "c": 7.121}, "sites": [["Mo", "1a", 0, 0, 0], ["Fe", "1b", 0, 0, 0.5], ["Ni", "1c", 0.5, 0.5, 0], ["Ni", "1d", 0.5, 0.5, 0.5], ["Ni", "4i", 0, 0.5, 0.2537]], "relaxed_in": "r²SCAN", "starting_structure": "a calculated one from the Alexandria database"}, "values": {"unscreened_plasma_energy_of_free_electrons_eV": 3.04, "least_unscreened_plasma_energy_over_polarisations_eV": 2.9, "polarisation_of_plasmon_and_onset": "none, as they are those of the mean ε", "lowest_plasmon_eV": null, "interband_onset_eV": null, "reflectance_percent": {"450 nm": 65, "550 nm": 67, "633 nm": 69, "650 nm": 69}, "permittivity_at_633_nm": {"ε1": -10, "ε2": 43}, "dip_in_reflectance": {"wavelength_nm": 450, "reflectance_percent": 65}, "interband_ε2": {"0.5 eV": 75, "0.75 eV": 59, "1 eV": 43, "1.25 eV": 61, "1.5 eV": 56, "2 eV": 41, "3 eV": 22, "5 eV": 6.7}, "plasmonic_quality_−ε1/ε2_at_633_nm": 0.23, "colour_CIELAB": {"L*": 86, "a*": 1, "b*": 2, "C*": 2}, "sunlight_absorbed_by_an_opaque_piece_percent": 33, "daylight_through_a_10_nm_film_percent": 11, "width_of_hyperbolic_range_eV": 0.0, "absorption_of_a_small_sphere_in_water_um2_per_um3": {"400 to 700 nm": 8.7, "700 to 1350 nm": 2.4}, "mean_interband_ε2_from_800_to_2500_nm": 57}, "ground_state": {"method": "r²SCAN", "program": "dft", "energy_above_hull_meV_per_atom": 74, "magnetic_order": "ferromagnetic"}, "notes_on_the_results": {"notes": ["The free electrons' plasma energy is 3.04 eV (3.1 across c and 2.9 along c). The mean ε₁ first rises through zero at 0.39 eV, but with an ε₂ of 93 that is too damped to count as a plasmon. The mean ε has no plasmon up to 24 eV.", "Up to 8 eV, the mean ε₂ of the transitions between bands has a local peak of 61 at 1.3 eV. It is already over 1 at 0.3 eV, the lowest energy that is looked at, so no onset is given.", "At 633 nm, depending on the polarisation, it reflects 70% across c and 68% along c, a contrast of 2 points.", "The absorption of a small sphere of it in water has no strong, clear peak between 0.5 and 5 eV, but rises to 76 μm² per μm³ by 5 eV. The sphere's plasmon needs ε₁ near −3.5 and a small ε₂.", "From 1.63 eV to 1.76 eV, ε₁ is negative for one polarisation and positive for another. But to count as hyperbolic it has to be larger in size than ε₂ in both, and no such range is 0.05 eV wide. Within that stretch it comes nearest at 1.71 eV, where ε is −3.1 + 52i across c and 2.8 + 52i along c."]}, "run_times": {"this_property": ["r²SCAN single point with independent-particle optics (8 atoms, 968 k-points, 484-point k-mesh for the optics, 143 bands, k·p interpolation between the k-points, spin-polarised): 4.9 min on 4 vCPUs (Intel Xeon)."]}}